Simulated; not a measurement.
{"formula": "ZrNiPdAl", "space_group": "P-3m1", "property": "optical response and colour of a metal", "method": {"name": "r²SCAN", "program": "dft", "known_error": "In our tests on 21 metals, its reflectance near 633 nm missed the measured one by 4 percentage points in the median, but by 19 to 28 in copper, TiN and AuAl₂, and in an earlier test by 38 in VN."}, "notes": ["The spectrum is that of independent particles, without local fields or spin–orbit coupling. The free electrons' damping isn't calculated, but taken as 0.1 eV. The transitions between bands are smeared by 0.1 eV, and their lifetimes, which would smooth peaks and dips, are left out.", "A reflectance is a flat surface's at normal incidence, and the colour is that of its mirror reflection in daylight. They and ε are means over polarisations. The film is free-standing and has that mean ε, and the sunlight is AM1.5G. The sphere is far smaller than the wavelength, and a value for a range is a mean over photon energy. The dip is the lowest clear local minimum from 390 to 750 nm, and its place is only rough.", "The lowest plasmon is taken as the first energy at which ε₁ rises through zero with an ε₂ under 2, or under 5 if that zero is sharp. The strongest peak of energy loss can lie far higher. Over 8 eV ε₁ often grazes zero, so the plasmon can be many eV wide, and another zero could have counted. Its energy hasn't been tested against measurement."], "values": {"unscreened_plasma_energy_of_free_electrons_eV": 4.23, "least_unscreened_plasma_energy_over_polarisations_eV": 3.35, "polarisation_of_plasmon_and_onset": "across c", "lowest_plasmon_eV": 14.34, "interband_onset_eV": null, "reflectance_percent": {"450 nm": 47, "550 nm": 45, "633 nm": 40, "650 nm": 40}, "permittivity_at_633_nm": {"ε1": 6.7, "ε2": 12}, "dip_in_reflectance": {"wavelength_nm": 650, "reflectance_percent": 40}, "interband_ε2": {"0.5 eV": 44, "0.75 eV": 34, "1 eV": 28, "1.25 eV": 18, "1.5 eV": 16, "2 eV": 12, "3 eV": 18, "5 eV": 9.1}, "colour_CIELAB": {"L*": 72, "a*": -3, "b*": -3, "C*": 4}, "sunlight_absorbed_by_an_opaque_piece_percent": 47, "daylight_through_a_10_nm_film_percent": 28, "width_of_hyperbolic_range_eV": 0.0, "absorption_of_a_small_sphere_in_water_um2_per_um3": {"400 to 700 nm": 13, "700 to 1350 nm": 7.5}, "mean_interband_ε2_from_800_to_2500_nm": 27}, "structure": {"cell": {"a": 4.173, "c": 8.381}, "sites": [["Zr", "2d", "1/3", "2/3", 0.2318], ["Ni", "2d", "1/3", "2/3", 0.9214], ["Pd", "2d", "1/3", "2/3", 0.5924], ["Al", "1a", 0, 0, 0], ["Al", "1b", 0, 0, 0.5]], "relaxed_in": "r²SCAN", "starting_structure": "a calculated one from the Open Quantum Materials Database"}, "ground_state": {"method": "r²SCAN", "program": "dft", "energy_above_hull_meV_per_atom": 9, "magnetic_order": "none"}, "notes_on_the_results": {"notes": ["The free electrons' plasma energy is 4.23 eV (4.6 across c and 3.4 along c). The plasmon is given for light polarised across c, where the crystal conducts best. That polarisation's ε₁ first rises through zero at 1.73 eV, but with an ε₂ of 12 that is too damped to count as a plasmon. The lowest zero that is sharp, or has little loss, is the plasmon at 14.34 eV.", "Up to 8 eV, the mean ε₂ of the transitions between bands has local peaks of 47 at 0.6 eV, 18 at 3.0 eV and 6.6 at 7.6 eV. For light polarised across c, the ε₂ of the transitions between bands is already over 1 at 0.3 eV, the lowest energy that is looked at, so no onset is given. A clear window, in which it stays under 1 just above the plasmon, is looked for only where the plasmon lies under 5 eV.", "Between 0.5 and 5 eV, a small sphere of it in water absorbs with its most prominent peak at 1.76 eV, where its cross-section for each volume is 13 μm² per μm³ and ε is 0.79 + 11i for the polarisation that absorbs most. By 5 eV that cross-section has risen further, to 55. The sphere's plasmon needs ε₁ near −3.5 and a small ε₂.", "From 0.73 eV to 1.72 eV, ε₁ is negative for one polarisation and positive for another, and that is the widest of several such stretches. But to count as hyperbolic it has to be larger in size than ε₂ in both, and no such range is 0.05 eV wide. Within that stretch it comes nearest at 1.36 eV, where ε is −6.9 + 16i across c and 7.3 + 17i along c."]}, "run_times": {"this_property": ["r²SCAN single point with independent-particle optics (8 atoms, 576 k-points, 121 bands, k·p interpolation between the k-points): 66 s on 4 vCPUs (AMD EPYC)."]}}